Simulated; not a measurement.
{"formula": "La6CN2", "space_group": "C2/m", "property": "plasma frequency and Fermi velocity", "method": {"name": "r²SCAN+rVV10", "program": "The DFT code and BoltzTraP2 26.3.1", "known_error": "In our tests on 28 metals, its plasma frequencies missed the measured ones by 13% in the median and were mostly too high, most of all in the magnets Fe and FeSn, at 1.7 and 2.6 times the measured."}, "notes": ["BoltzTraP2 interpolated the bands from 1897 irreducible k-points. The sums over the Fermi surface are at 300 K, without spin–orbit coupling. The plasma frequency is Drude's, unscreened. All electrons are taken to have one mean free path λ, which isn't calculated. Correlations that make electrons heavier are left out.", "These are the figures of the magnetic order that is given, and can change much with that order.", "The remaining notes are on the crystal's structure and ground state.", "r²SCAN+rVV10 can give a metal moments that are too large, or that the real one lacks, and can choose the wrong order."], "values": {"plasma_frequency_eV": 2.59, "rms_fermi_velocity_1e5_m_per_s": 3.63, "resistivity_times_mean_free_path_1e-16_ohm_m2": 28.8, "lowest_plasma_frequency_eV": 1.91, "highest_plasma_frequency_eV": 2.92, "resistivity_times_mean_free_path_along_best_axis_1e-16_ohm_m2": 22.8, "resistivity_times_mean_free_path_along_worst_axis_1e-16_ohm_m2": 46.2, "spin_polarisation_of_current_percent": 2}, "structure": {"cell": {"a": 17.902, "b": 3.718, "c": 7.586, "beta": 109.71}, "sites": [["La", "4i", 0.1538, 0, 0.0904], ["La", "4i", 0.1819, 0, 0.5743], ["La", "4i", 0.4822, 0, 0.752], ["C", "2a", 0, 0, 0], ["N", "4i", 0.3303, 0, 0.6641]], "relaxed_in": "r²SCAN+rVV10", "starting_structure": "a calculated one from the Alexandria database"}, "ground_state": {"method": "r²SCAN+rVV10", "program": "dft", "energy_above_hull_meV_per_atom": 11, "magnetic_order": "ferromagnetic", "kind_of_order_is_decided_in_this_method": false}, "notes_on_the_results": {"notes": ["The plasma frequency is 2.92 eV along b, 2.81 at 27° from [101] and 1.91 at 19° from [10−1], with a root mean square of 2.59.", "The resistivity times λ is 22.8 × 10⁻¹⁶ Ω m² along b, 26.0 at 29° from [101] and 46.2 at 17° from [10−1], with a harmonic mean of 28.8.", "The mean plasma frequency is 1.85 eV for the majority spin and 1.81 eV for the minority spin, which add in squares. In these sums the two spins have 0.19 and 0.33 states per eV and atom, with root-mean-square velocities of 4.30 and 3.19 × 10⁵ m/s. With one relaxation time, the current's spin polarisation is 2%, in favour of the majority spin."]}, "run_times": {"this_property": ["r²SCAN+rVV10 single point with band energies, 8 runs (9 atoms, 405 k-points, spin-polarised): from 37 s (bands at 112 k-points) to 69 s (bands at 948 k-points) on 16 vCPUs (AMD EPYC), summing to 7.4 min.", "BoltzTraP2, band interpolation and Boltzmann transport, 4 runs (9 atoms, 12 bands): from 4 s (112 irreducible k-points) to 22 s (1,897 irreducible k-points) on 4 vCPUs (Intel Xeon), summing to 36 s.", "Together these used 2.0 vCPU-hours."]}}